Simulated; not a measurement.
{"formula": "C20H12N2O4Pb", "space_group": "P-1", "property": "band gap under pressure", "method": {"name": "r²SCAN+rVV10, from cells of slightly less and more volume with the shape and atoms relaxed, at 0 K", "program": "dft", "known_error": "In our tests of r²SCAN on nine mostly stiff crystals without moments, the gap's dE/d ln V was on average 1.0 eV from the measured one and its dE/dP 7 meV per GPa, though a soft crystal's error per GPa can be many times that."}, "notes": ["The slopes leave out spin–orbit coupling, which can change them.", "The remaining notes are on the crystal's structure and ground state.", "The gap in r²SCAN+rVV10 is typically 20 to 30% too narrow, by our tests."], "caution": "Some of these results are doubtful; see the notes after them.", "structure": {"cell": {"a": 7.437, "b": 9.813, "c": 13.014, "alpha": 67.5, "beta": 82.45, "gamma": 71.07}, "sites": [["N", "2i", 0.0514, 0.2488, 0.201], ["N", "2i", 0.1966, 0.854, 0.8683], ["H", "2i", 0.0713, 0.2875, 0.7844], ["H", "2i", 0.0621, 0.4755, 0.5714], ["H", "2i", 0.1461, 0.2409, 0.5224], ["H", "2i", 0.1602, 0.2873, 0.3202], ["H", "2i", 0.1926, 0.8261, 0.174], ["H", "2i", 0.2903, 0.3856, 0.8465], ["H", "2i", 0.4121, 0.9524, 0.8389], ["H", "2i", 0.4249, 0.9305, 0.0363], ["H", "2i", 0.4006, 0.4373, -0.008], ["H", "2i", 0.3886, 0.4123, 0.1933], ["H", "2i", 0.3666, 0.6359, 0.3313], ["H", "2i", 0.4836, 0.0694, 0.5452], ["Pb", "2i", 0.1588, 0.8879, 0.6551], ["C", "2i", 0.0682, 0.2826, 0.8693], ["C", "2i", 0.0733, 0.7928, 0.9427], ["C", "2i", 0.0557, 0.2614, 0.0936], ["C", "2i", 0.0666, 0.7802, 0.0551], ["C", "2i", 0.1887, 0.3354, 0.9032], ["C", "2i", 0.1835, 0.3278, 0.0152], ["C", "2i", 0.1689, 0.3013, 0.2333], ["C", "2i", 0.1964, 0.8317, 0.0887], ["C", "2i", 0.2061, 0.3988, 0.5804], ["C", "2i", 0.2223, 0.8992, 0.3749], ["C", "2i", 0.2543, 0.2673, 0.5536], ["C", "2i", 0.2873, 0.5807, 0.6448], ["C", "2i", 0.3162, 0.9027, 0.9019], ["C", "2i", 0.3224, 0.8918, 0.012], ["C", "2i", 0.3036, 0.3847, 0.0518], ["C", "2i", 0.2969, 0.3718, 0.1611], ["C", "2i", 0.3422, 0.4348, 0.6211], ["C", "2i", 0.422, 0.795, 0.3908], ["C", "2i", 0.4412, 0.1719, 0.5666], ["C", "2i", 0.4727, 0.6638, 0.3626], ["O", "2i", 0.1397, 0.6864, 0.5965], ["O", "2i", 0.1136, 0.8871, 0.3149], ["O", "2i", 0.1697, 0.9997, 0.4211], ["O", "2i", 0.3857, 0.5935, 0.7101]], "relaxed_in": "r²SCAN+rVV10", "starting_structure": "a measured one from the Crystallography Open Database"}, "values": {"gap_slope_with_pressure_meV_per_GPa": null, "gap_slope_with_log_volume_eV": null, "least_direct_gap_slope_with_log_volume_eV": null, "hydrostatic_bulk_modulus_GPa": null}, "ground_state": {"method": "r²SCAN+rVV10", "program": "dft", "energy_above_hull_meV_per_atom": 181, "band_gap_eV": 2.47, "band_gap_with_spin_orbit_eV": 2.45, "magnetic_order": "none"}, "notes_on_the_results": {"notes": ["Under pressure the structure rearranges, with atoms moving by up to 0.15 Å, so the numbers that follow may be far off, and don't count as results. With 2% less and more volume (steps of 0.02 in ln V), and the shape and atoms relaxed, the pressure changes by +0.22 and −0.22 GPa, which is a bulk modulus of 11.1 GPa. Each 1% of volume changes a by 0.11%, b by 0.30% and c by 0.31%, and the angles too. The r²SCAN+rVV10 gap changes by +46 meV when squeezed and by −12 meV when stretched. Those make no single slope. The squeezed side alone gives a dE/d ln V of −2.30 eV and the stretched side −0.61, and neither counts as a result. The least direct gap changes by +46 meV when squeezed and by −12 meV when stretched. Those make no single slope. The squeezed side alone gives a dE/d ln V of −2.30 eV and the stretched side −0.61, and neither counts as a result."]}, "run_times": {"this_property": ["r²SCAN+rVV10 relaxation in a fixed cell, 11 runs (78 atoms, 60 k-points): from 23 s (1 step) to 4.7 min (6 steps) on 16 vCPUs, summing to 26 min.", "r²SCAN+rVV10 single point with band energies, 3 runs (78 atoms, 18 k-points, bands at 28 k-points): 14 to 26 s each on 16 vCPUs, summing to 64 s.", "Together these used 7.2 vCPU-hours."]}}